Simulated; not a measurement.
{"formula": "La4SiSbN", "space_group": "Cmcm", "property": "Mössbauer parameters", "of": {"nucleus": "121Sb"}, "method": {"name": "r²SCAN+rVV10", "program": "dft", "known_error": "In our tests its isomer shifts missed 16 measured ones by 0.5 mm/s on average, and its quadrupole couplings missed 83 measured ones of various elements, three of them Sb's, by 10% in the median."}, "notes": ["The parameters are for atoms at rest. Velocities are for the γ ray of 37.13 keV. The coupling is eQVzz, for the ground level's tabulated quadrupole moment Q of −543 mb (Stone, IAEA, INDC(NDS)-0833, 2021).", "The hyperfine field rests on the calculated magnetic order, leaves out its orbital and dipolar parts, and isn't given as a value. At Sb in Pd₂MnSb it was 15% too large (Phys. Rev. C 13, OSTI 7362589).", "The isomer shift is against InSb, from the density at the nucleus by a straight line that is fitted to the measured shifts of 16 sites. In our tests that line put InSb itself at +0.47 mm/s, and not at zero. How well it ranks similar crystals hasn't been tested.", "Spin–orbit coupling is left out, which can move the gradients at and beside Sb. In our tests it moved some heavy elements' by next to nothing, and Bi's in Bi₂Se₃ by over half.", "The gradients are those of the magnetic state, whose order, uneven filling of the orbitals or slight distortion can give a site a gradient or an asymmetry that the structure's symmetry forbids.", "The remaining notes are on the crystal's structure and ground state.", "r²SCAN+rVV10 can give a metal moments that are too large, or that the real one lacks, and can choose the wrong order."], "values": {"sites": {"Sb": {"isomer_shift_mm_per_s": 1.45, "quadrupole_coupling_mm_per_s": -2.26, "Vzz_1e21_V_per_m2": 5.15, "asymmetry": 0.48, "Vzz_axis": "along a", "contact_hyperfine_field_T": null}}}, "structure": {"cell": {"a": 6.796, "b": 17.285, "c": 6.779}, "sites": [["La", "4c", 0, 0.0661, 0.25], ["La", "4c", 0, 0.4176, 0.25], ["La", "8d", 0.25, 0.25, 0], ["Si", "4c", 0, 0.8858, 0.25], ["Sb", "4c", 0, 0.6098, 0.25], ["N", "4c", 0, 0.2792, 0.25]], "relaxed_in": "r²SCAN+rVV10", "starting_structure": "a calculated one from the Alexandria database"}, "ground_state": {"method": "r²SCAN+rVV10", "program": "dft", "energy_above_hull_meV_per_atom": 76, "magnetic_order": "ferromagnetic"}, "notes_on_the_results": {"notes": ["At Sb the calculation gives a contact hyperfine field of −3.7 T, counted as positive along the crystal's net spin moment.", "By Löwdin's projections, Sb's valence shell holds 1.52 s and 3.88 p electrons, of which the p orbital along the axis of Vzz holds 1.28 electrons, and the two across it 1.30 each on average. These counts move charge from anions to cations, so they compare only between sites with like neighbours, and to about 0.03 electron. In our tests an imbalance of under 0.2 electron followed the gradient poorly. In a few test crystals an s electron was worth about −19 mm/s of shift, and a p electron +1."]}, "run_times": {"this_property": ["r²SCAN+rVV10 single point with electric field gradients, 2 runs (14 atoms, spin-polarised): 56 s (216 k-points) and 2.0 min (504 k-points) on 16 vCPUs (AMD EPYC).", "r²SCAN+rVV10 single point (14 atoms, 216 k-points, spin-polarised): 86 s on 16 vCPUs (AMD EPYC).", "Together these used 69 vCPU-minutes."]}}